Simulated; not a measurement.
{"formula": "CaYCr2O8", "space_group": "F222", "property": "Bader charges", "method": {"name": "r²SCAN+U (U = 1 eV on Cr), with Bader's analysis of the density", "program": "our DFT code", "known_error": "In our tests on over 100 crystals, our DFT code's and VASP's mean charges of an element differed by 0.01 e in the median, and by about 0.3 e at most, in perchlorates, where our DFT code's match a calculation with all the electrons."}, "notes": ["Sites are numbered by element in the order of the structure's list, and are given only where an element's atoms differ by 0.05 e or more.", "A Bader charge is not an oxidation state: in a salt it's usually smaller, and in an alloy it also counts how the atoms share the space.", "Our own script averages the atoms' charges, and gives any maximum of the density on a bond between two like atoms of a non-metal or metalloid to those atoms.", "The remaining notes are on the crystal's structure and ground state.", "r²SCAN+U can choose the wrong magnetic order, or give one to a crystal that really has none.", "With a U, an order of the d orbitals can distort a crystal far more than it really does."], "caution": "The crystal's structure or ground state is in some doubt; see the notes after the results.", "values": {"mean_charges_e": {"Ca": 1.65, "Y": 2.31, "Cr": 2.16, "O": -1.04}, "charges_of_unlike_sites_e": {"Cr1": 2.13, "Cr2": 2.2, "O1": -0.97, "O2": -1.1}, "mean_basin_volumes_Å3": {"Ca": 11.2, "Y": 12.2, "Cr": 7.3, "O": 15.2}}, "structure": {"cell": {"a": 6.251, "b": 10.078, "c": 10.126}, "sites": [["Ca", "4a", 0, 0, 0], ["Y", "4d", 0.25, 0.25, 0.75], ["Cr", "4b", 0, 0, 0.5], ["Cr", "4c", 0.25, 0.25, 0.25], ["O", "16k", 0.0854, 0.161, 0.1602], ["O", "16k", 0.1662, 0.0911, 0.596]], "relaxed_in": "r²SCAN+U (U = 1 eV on Cr)", "starting_structure": "a calculated one from the Alexandria database"}, "ground_state": {"method": "r²SCAN+U", "program": "our DFT code", "energy_above_hull_meV_per_atom": 21, "magnetic_order": "ferromagnetic", "kind_of_order_is_decided_in_this_method": false}, "notes_on_the_results": {"notes": ["The remaining notes are on the crystal's structure and ground state.", "The crystal's structure is within 0.1 Å of space group I-4m2.", "The crystal's relaxation began in space group I-4m2 with 12 atoms in the primitive cell, and didn't keep that symmetry.", "The magnetic order is undecided, since the lowest states are too close to rank with confidence.", "In our tests on oxides of tetravalent or pentavalent Cr, so narrow a gap in r²SCAN with a U was typically a quarter of HSE06's. So it may be several times too narrow, though the only one that we could set against measurement was too wide."]}, "run_times": {"this_property": ["Our DFT code, r²SCAN+U single point with Bader charges (12 atoms, 240 k-points, spin-polarised): 89 s on 4 vCPUs (AMD EPYC)."]}}